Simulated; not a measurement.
{"formula": "BaSr2Au2", "space_group": "P4/mbm", "property": "Mössbauer parameters", "of": {"nucleus": "197Au"}, "method": {"name": "r²SCAN", "program": "dft", "known_error": "Those of linear gold(I) were 11 to 38% too small, and those of square-planar gold(III) up to 1.9 mm/s off, most of all where the measured one is near zero."}, "notes": ["Spin–orbit coupling is left out, which can move the gradients at and beside Au. In our tests it moved some heavy elements' by next to nothing, and Bi's in Bi₂Se₃ by over half.", "The line was fitted to shifts from −1.47 to +2.45 mm/s, so one outside that range may be further off."], "structure": {"cell": {"a": 8.509, "c": 4.645}, "sites": [["Ba", "2a", 0, 0, 0], ["Sr", "4h", 0.1597, 0.6597, 0.5], ["Au", "4g", 0.3739, 0.8739, 0]], "relaxed_in": "r²SCAN", "starting_structure": "a calculated one from the Alexandria database"}, "values": {"sites": {"Au": {"isomer_shift_mm_per_s": null, "quadrupole_splitting_mm_per_s": 1.62, "Vzz_1e21_V_per_m2": 14.7, "asymmetry": 0.48, "Vzz_axis": "at right angles to c"}}}, "ground_state": {"method": "r²SCAN", "program": "dft", "energy_above_hull_meV_per_atom": 48, "magnetic_order": "none"}, "notes_on_the_results": {"notes": ["The parameters are for atoms at rest. Velocities are for the γ ray of 77.3 keV. The splitting has the sign of eQVzz, for the ground level's tabulated quadrupole moment Q of +547 mb (Stone, IAEA, INDC(NDS)-0833, 2021).", "At Au the isomer shift comes out as +6.75 mm/s.", "By Löwdin's projections in the DFT code, Au's d orbitals hold 9.71 electrons, and dxy + dx²−y² − (dxz + dyz)/2 − dz² is +0.01, with z along the axis of Vzz. These counts move charge from anions to cations, so they compare only between sites with like neighbours, and to about 0.03 electron. A positive imbalance makes Vzz more positive, but uneven p orbitals, which aren't counted, often outweigh it.", "The isomer shift is against a source in Pt, from the density at the nucleus by a straight line that is fitted to the measured shifts of 12 sites. It misses those by nearly a fifth of their range, so the shift isn't given as a value.", "The remaining notes are on the crystal's structure and ground state.", "Another structure of this formula, one from Alexandria in space group P2_1/m, lies 22 meV per atom below the crystal."]}, "run_times": {"this_property": ["r²SCAN single point with electric field gradients (10 atoms, 1,176 k-points): 2.3 min on 4 vCPUs (Intel Xeon).", "r²SCAN single point with electric field gradients on a coarser k-mesh as a check (10 atoms, 576 k-points): 80 s on 4 vCPUs (Intel Xeon).", "r²SCAN single point (10 atoms, 252 k-points): 45 s on 4 vCPUs (Intel Xeon).", "Together these used 18 vCPU-minutes."]}}